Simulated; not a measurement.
{"property": "core-level binding energies and their shifts (XPS)", "surface": "bare TiN(100)", "species": "Hf(NEtMe)4 (tetrakis(ethylmethylamido)hafnium), adsorbed whole. Its Hf is bonded to 1 N of the surface; 3 of its N are each bonded to 1 Ti of the surface.", "structure_from": "r²SCAN+rVV10 in our DFT code relaxed it, after a search with a learned potential. It's the lowest structure found in which the adsorbate stays whole, and its reactions, which may lead lower, weren't searched for. In that functional it lies at -2.81 eV from the clean slab and the free adsorbate.", "series": ["Core levels after adsorption of compounds of Hf on bare TiN(100), changing the ligands", "Core levels after adsorption of Hf(NEtMe)4 on the bare (100) faces of cubic nitrides and carbides, changing the compound", "Core levels after adsorption of Hf(NEtMe)4 on the metals, nitrides and oxides that meet in selective deposition, changing the surface"], "slab": "The slab was cut from the bulk crystal, with 4 atomic layers. The lowest 2 are held at the bulk's places. Its pattern was then repeated in a wider cell. Here its cell has 80 Ti, 84 N, Hf, 12 C and 32 H in all, on 1.78 nm², which makes 0.56 of the added species per nm².", "definition": "A binding energy is the energy that takes one electron out of that atom's core shell, with the other electrons relaxed and the nuclei held, as in the main line of an X-ray photoelectron spectrum (XPS). It counts from the Fermi level. For a shift from a gas, the clean face's work function is added. A shift is this line less the other, so that a positive one is a higher binding energy. Its initial-state part is the change in the depth of the shell's Kohn–Sham level without a hole, and its final-state part is the rest, which is negative where the hole is better screened. Satellites, multiplets and vibrations are left out.", "method": "Plane-wave PAW DFT in VASP 6.6.1, in r²SCAN, RPBE and PBEsol, all on that one structure, with a cutoff of 450 eV, real-space projectors, Gaussian smearing of 0.15 eV, a shifted 3×3 mesh, and the Coulomb kernel cut off across the vacuum. The PAW files are Ti_sv, N_GW, Hf_sv_GW, C and H. Each energy is the difference of two self-consistent total energies, with and without the hole (ΔSCF). The hole is spherical and has no spin, and the rest of the core is frozen. The runs have no spin. The electron goes to the Fermi level. Our own classical correction, for a charge and its mirror image with the calculated dipole, takes out the repulsion of the hole's periodic images. Charges are Bader's, from critic2, and count the hole's own. They're only a rough guide to a shift, since a hole makes its atom's basin swell, and the border between two atoms of one element moves easily. So a species' gain of Bader electrons overstates what the hole draws from the slab, most of all where its atom is bonded to the surface. A bond here is a distance within about 0.4 Å of the sum of two covalent radii.", "scale": "The calculation gives only differences, so each functional is made to match one measured line of each element, which no shift depends on: Hf 4f7/2 at 14.2 eV from the Fermi level in hafnium (as given by the X-Ray Data Booklet); N 1s at 405.52 eV in NH3 gas (as given by Jana and Herbert, 2023); C 1s at 290.84 eV in CH4 gas (as given by Wang and Chong, 2025); Ti 2p3/2 at 453.8 eV from the Fermi level in titanium (as given by the X-Ray Data Booklet).", "known_errors": "Our lab check was on faces of metals, clean and with atoms or small molecules. r²SCAN missed 19 measured shifts of the substrate's own top atoms by 0.07 eV on average, or 20% of their mean size (RPBE by 0.06 eV and PBEsol by 0.06 eV), and by 0.1 at most, and had the right sign in 15 of the 15 of 0.2 eV or more. It missed 34 binding energies by 0.20 eV on average, or 0.05% (RPBE by 0.26 eV and PBEsol by 0.27 eV), and by 0.7 at most. In a change of those from one species or surface to another it missed by 0.29 eV, or 23% of the changes' mean size. That met our own marks. It had no case like this one, with such a species on this sort of substrate, so these values' errors may be larger. A transition metal's own line in a compound is less sure: r²SCAN missed 6 measured shifts of Ti, Cr, Fe and Co between gases by 0.45 eV on average, or 18% (HSE06 by 0.30 eV). The scale of Hf and Ti is set in a metallic crystal, and carries over to other materials less well. On such scales r²SCAN's binding energies of gases were off from measurements by -0.1 to +0.1 eV for Sn, -1.2 to -0.3 eV for Ti, -1.1 to -0.3 eV for Cr, +0.3 to +0.4 eV for Fe and +0.2 to +0.9 eV for Co (at most 0.3%), and no other element was tested. A distance between such a line and another element's has that error too, and shifts between like compounds should be surer. On the molecules by which we chose the PAW files, r²SCAN's shifts differed on average from those of all-electron PySCF, whose whole core relaxes, by 0.04 eV for Hf (2%; 3 molecules; 0.25 eV in the final-state part alone), 0.04 eV for N (1%; 8 molecules; 0.02 eV in the final-state part alone), 0.05 eV for C (1%; 10 molecules; 0.03 eV in the final-state part alone) and 0.09 eV for Ti (3%; 3 molecules; 0.10 eV in the final-state part alone). In tests on Al, Cu or Ru, a line moved by 0.02 eV on average and 0.07 at most with the holes twice as far apart, at the same coverage (6 holes, in PBEsol); by 0.01 eV on average and 0.02 at most with a finer k-mesh (6 holes, in PBEsol); by 0.04 eV on average and 0.14 at most with a cutoff of 600 eV and exact projectors (6 holes, in r²SCAN). At the top of a tall species the holes' distance moved one by 0.11 eV. No thicker slab of a metal was tested. No shift of a surface species from a free molecule was checked against measurements, and such a one also has the error of the face's vacuum level. The lines are for this coverage, and include the field of the species in the other cells. In three PBEsol tests outside metals, a quarter of the coverage moved a line by 0.14 to 0.37 eV, or 14 to 27% of the species' change to the vacuum level. A line also depends on its structure: bonds 0.02 Å shorter moved one molecule's Hf 4f by 0.22 eV.", "substrate": {"about": "Its own lines are of a hole in a supercell of 128 atoms of the bulk crystal, at the slab's calculated lattice. The scales' crystals have lattices of their own, so even a pure metal's line can differ a little from the one that sets its scale.", "binding_energy_eV": {"Ti 2p3/2": {"r²SCAN": 454.73, "RPBE": 454.75, "PBEsol": 454.76}, "N 1s": {"r²SCAN": 397.22, "RPBE": 397.22, "PBEsol": 397.43}}, "clean_face's_work_function_eV": {"r²SCAN": 2.71, "RPBE": 2.63, "PBEsol": 2.91}, "work_function_with_the_species_in_r²SCAN_eV": 2.38}, "lines": [{"line": "Hf 4f7/2", "atom": "Hf1", "which_is": "Hf in Hf(NEtMe)4, bonded to 4 N, and to N of the surface", "atoms_like_it_with_itself": 1, "bond_lengths_ang": {"N": [2.11, 2.14, 2.2, 2.2], "surface N": [2.29]}, "height_over_the_clean_face's_outermost_heavy_atom_ang": 2.4, "binding_energy_eV": {"r²SCAN": 16.14, "RPBE": 15.96, "PBEsol": 15.82}, "shifts": [{"from": "free Hf(NEtMe)4's Hf bonded to 4 N", "eV": {"r²SCAN": -1.29, "RPBE": -1.35, "PBEsol": -1.13}, "initial-state_part_in_r²SCAN_eV": 1.18, "final-state_part_in_r²SCAN_eV": -2.47}], "in_r²SCAN": {"bader_charge_without_and_with_the_hole_e": [2.31, 2.08], "species'_gain_of_bader_electrons_with_the_hole": 1.01, "correction_for_the_hole's_images_already_included_eV": 0.0}}, {"line": "N 1s", "atom": "N2", "which_is": "N in Hf(NEtMe)4, bonded to 2 C and Hf, and to Ti of the surface", "atoms_like_it_with_itself": 3, "bond_lengths_ang": {"C": [1.47, 1.47], "Hf": [2.2], "surface Ti": [2.38]}, "height_over_the_clean_face's_outermost_heavy_atom_ang": 2.3, "doubt": "With a hole in every cell the work function is under 2 eV, so the species probably draws too many electrons. In one such test, putting the holes twice as far apart cut those by 30%, and the line by 0.11 eV.", "binding_energy_eV": {"r²SCAN": 399.18, "RPBE": 399.1, "PBEsol": 399.2}, "shifts": [{"from": "the substrate's own line", "eV": {"r²SCAN": 1.96, "RPBE": 1.88, "PBEsol": 1.76}, "initial-state_part_in_r²SCAN_eV": 0.79, "final-state_part_in_r²SCAN_eV": 1.17}, {"from": "free Hf(NEtMe)4's N bonded to 2 C and Hf", "eV": {"r²SCAN": -0.86, "RPBE": -0.96, "PBEsol": -0.83}, "initial-state_part_in_r²SCAN_eV": 0.95, "final-state_part_in_r²SCAN_eV": -1.81}], "in_r²SCAN": {"bader_charge_without_and_with_the_hole_e": [-1.28, -1.2], "species'_gain_of_bader_electrons_with_the_hole": 0.54, "range_of_the_like_atoms'_initial-state_shifts_from_this_one_eV": [-0.04, 0.21], "correction_for_the_hole's_images_already_included_eV": -0.02}}, {"line": "C 1s", "atom": "C3", "which_is": "C in Hf(NEtMe)4, bonded to 3 H and N", "atoms_like_it_with_itself": 4, "bond_lengths_ang": {"H": [1.09, 1.1, 1.1], "N": [1.47]}, "height_over_the_clean_face's_outermost_heavy_atom_ang": 2.9, "doubt": "With a hole in every cell the work function is under 2 eV, so the species probably draws too many electrons. In one such test, putting the holes twice as far apart cut those by 30%, and the line by 0.11 eV.", "binding_energy_eV": {"r²SCAN": 286.56, "RPBE": 286.44, "PBEsol": 286.36}, "shifts": [{"from": "free Hf(NEtMe)4's C bonded to 3 H and N (the mean of 4 such atoms, at 290.79 eV in r²SCAN, which lie from 290.73 to 290.92)", "eV": {"r²SCAN": -1.52, "RPBE": -1.63, "PBEsol": -1.5}, "initial-state_part_in_r²SCAN_eV": 0.32, "final-state_part_in_r²SCAN_eV": -1.84}], "in_r²SCAN": {"bader_charge_without_and_with_the_hole_e": [0.26, -0.83], "species'_gain_of_bader_electrons_with_the_hole": 0.53, "range_of_the_like_atoms'_initial-state_shifts_from_this_one_eV": [-0.23, 0.37], "correction_for_the_hole's_images_already_included_eV": -0.02}}, {"line": "N 1s", "atom": "N4", "which_is": "N in Hf(NEtMe)4, bonded to 2 C and Hf", "atoms_like_it_with_itself": 1, "bond_lengths_ang": {"C": [1.45, 1.45], "Hf": [2.11]}, "height_over_the_clean_face's_outermost_heavy_atom_ang": 4.5, "doubt": "With a hole in every cell the work function is under 2 eV, so the species probably draws too many electrons. In one such test, putting the holes twice as far apart cut those by 30%, and the line by 0.11 eV. The hole draws much of an electron from the slab, although it lies over 4 Å above the surface. That state may be weak in a spectrum, whose main line would then lie higher.", "binding_energy_eV": {"r²SCAN": 398.7, "RPBE": 398.66, "PBEsol": 398.74}, "shifts": [{"from": "the substrate's own line", "eV": {"r²SCAN": 1.49, "RPBE": 1.44, "PBEsol": 1.3}, "initial-state_part_in_r²SCAN_eV": -0.06, "final-state_part_in_r²SCAN_eV": 1.55}, {"from": "free Hf(NEtMe)4's N bonded to 2 C and Hf", "eV": {"r²SCAN": -1.34, "RPBE": -1.41, "PBEsol": -1.3}, "initial-state_part_in_r²SCAN_eV": 0.1, "final-state_part_in_r²SCAN_eV": -1.44}], "in_r²SCAN": {"bader_charge_without_and_with_the_hole_e": [-1.27, -1.19], "species'_gain_of_bader_electrons_with_the_hole": 0.62, "correction_for_the_hole's_images_already_included_eV": -0.11}}, {"line": "C 1s", "atom": "C5", "which_is": "C in Hf(NEtMe)4, bonded to 2 H, N and C", "atoms_like_it_with_itself": 1, "bond_lengths_ang": {"H": [1.09, 1.11], "N": [1.45], "C": [1.53]}, "height_over_the_clean_face's_outermost_heavy_atom_ang": 5.4, "doubt": "With a hole in every cell the work function is under 2 eV, so the species probably draws too many electrons. In one such test, putting the holes twice as far apart cut those by 30%, and the line by 0.11 eV. The hole draws much of an electron from the slab, although it lies over 4 Å above the surface. That state may be weak in a spectrum, whose main line would then lie higher.", "binding_energy_eV": {"r²SCAN": 287.02, "RPBE": 286.84, "PBEsol": 286.85}, "shifts": [{"from": "free Hf(NEtMe)4's C bonded to 2 H, N and C", "eV": {"r²SCAN": -1.11, "RPBE": -1.29, "PBEsol": -1.1}, "initial-state_part_in_r²SCAN_eV": 0.14, "final-state_part_in_r²SCAN_eV": -1.25}], "in_r²SCAN": {"bader_charge_without_and_with_the_hole_e": [0.51, -0.74], "species'_gain_of_bader_electrons_with_the_hole": 0.69, "correction_for_the_hole's_images_already_included_eV": -0.05}}, {"line": "C 1s", "atom": "C6", "which_is": "C in Hf(NEtMe)4, bonded to 2 H, N and C", "atoms_like_it_with_itself": 3, "bond_lengths_ang": {"H": [1.1, 1.1], "N": [1.48], "C": [1.52]}, "height_over_the_clean_face's_outermost_heavy_atom_ang": 2.7, "doubt": "With a hole in every cell the work function is under 2 eV, so the species probably draws too many electrons. In one such test, putting the holes twice as far apart cut those by 30%, and the line by 0.11 eV.", "binding_energy_eV": {"r²SCAN": 286.75, "RPBE": 286.63, "PBEsol": 286.57}, "shifts": [{"from": "free Hf(NEtMe)4's C bonded to 2 H, N and C", "eV": {"r²SCAN": -1.35, "RPBE": -1.47, "PBEsol": -1.35}, "initial-state_part_in_r²SCAN_eV": 0.64, "final-state_part_in_r²SCAN_eV": -1.99}], "in_r²SCAN": {"bader_charge_without_and_with_the_hole_e": [0.33, -0.77], "species'_gain_of_bader_electrons_with_the_hole": 0.53, "range_of_the_like_atoms'_initial-state_shifts_from_this_one_eV": [-0.1, 0.09], "correction_for_the_hole's_images_already_included_eV": -0.02}}, {"line": "C 1s", "atom": "C7", "which_is": "C in Hf(NEtMe)4, bonded to 3 H and C", "atoms_like_it_with_itself": 4, "bond_lengths_ang": {"H": [1.09, 1.09, 1.09], "C": [1.52]}, "height_over_the_clean_face's_outermost_heavy_atom_ang": 4.2, "doubt": "With a hole in every cell the work function is under 2 eV, so the species probably draws too many electrons. In one such test, putting the holes twice as far apart cut those by 30%, and the line by 0.11 eV. The hole draws much of an electron from the slab, although it lies over 4 Å above the surface. That state may be weak in a spectrum, whose main line would then lie higher.", "binding_energy_eV": {"r²SCAN": 286.36, "RPBE": 286.19, "PBEsol": 286.17}, "shifts": [{"from": "free Hf(NEtMe)4's C bonded to 3 H and C", "eV": {"r²SCAN": -1.04, "RPBE": -1.25, "PBEsol": -1.04}, "initial-state_part_in_r²SCAN_eV": 0.46, "final-state_part_in_r²SCAN_eV": -1.5}], "in_r²SCAN": {"bader_charge_without_and_with_the_hole_e": [0.09, -1.15], "species'_gain_of_bader_electrons_with_the_hole": 0.67, "range_of_the_like_atoms'_initial-state_shifts_from_this_one_eV": [-0.14, 0.18], "correction_for_the_hole's_images_already_included_eV": -0.02}}, {"line": "Ti 2p3/2", "atom": "Ti8", "which_is": "surface Ti bonded to 5 N, and to N of the species", "atoms_like_it_with_itself": 3, "bond_lengths_ang": {"N": [2.1, 2.1, 2.12, 2.14, 2.17], "species N": [2.38]}, "height_over_the_clean_face's_outermost_heavy_atom_ang": 0.0, "binding_energy_eV": {"r²SCAN": 454.89, "RPBE": 454.88, "PBEsol": 454.88}, "shifts": [{"from": "the substrate's own line", "eV": {"r²SCAN": 0.17, "RPBE": 0.13, "PBEsol": 0.13}, "initial-state_part_in_r²SCAN_eV": 0.25, "final-state_part_in_r²SCAN_eV": -0.08}], "in_r²SCAN": {"bader_charge_without_and_with_the_hole_e": [1.84, 1.46], "range_of_the_like_atoms'_initial-state_shifts_from_this_one_eV": [-0.29, 0.1], "correction_for_the_hole's_images_already_included_eV": 0.0}}, {"line": "N 1s", "atom": "N9", "which_is": "surface N bonded to 5 Ti, and to Hf of the species", "atoms_like_it_with_itself": 1, "bond_lengths_ang": {"Ti": [2.14, 2.15, 2.2, 2.21, 2.21], "species Hf": [2.29]}, "height_over_the_clean_face's_outermost_heavy_atom_ang": 0.2, "binding_energy_eV": {"r²SCAN": 397.29, "RPBE": 397.28, "PBEsol": 397.48}, "shifts": [{"from": "the substrate's own line", "eV": {"r²SCAN": 0.08, "RPBE": 0.06, "PBEsol": 0.05}, "initial-state_part_in_r²SCAN_eV": 0.09, "final-state_part_in_r²SCAN_eV": -0.01}], "in_r²SCAN": {"bader_charge_without_and_with_the_hole_e": [-1.88, -1.55], "correction_for_the_hole's_images_already_included_eV": 0.0}}], "agreement_of_the_functionals": {"shifts_whose_sign_they_agree_on": 10, "shifts_whose_sign_they_disagree_on": 0, "other_shifts_within_0.1_eV_of_zero_in_one_or_more": 1, "their_mean_span": "0.14 eV, or 13% of the shifts' mean size"}, "clean_face's_top_atoms'_binding_energies_in_r²SCAN_eV": ["N bonded to 5 Ti, 0.0 Å deep: 396.83", "Ti bonded to 5 N, 0.2 Å deep: 454.80", "N bonded to 6 Ti, 2.2 Å deep: 397.44", "Ti bonded to 6 N, 2.2 Å deep: 454.55"], "structure": {"about": "In Å, with z along the outward normal. The atoms with lines are numbered, and the rest of the species and the slab's nearest atoms follow.", "cell_ang": [[13.359, 0.0, 0.0], [0.0, 13.359, 0.0], [0.0, 0.0, 24.0]], "atoms": ["Hf1 0.00 0.00 0.00", "N2 -1.71 1.39 -0.08", "C3 -2.86 0.64 0.44", "N4 -0.04 0.11 2.11", "C5 -0.66 1.06 3.00", "C6 -1.86 -2.63 0.27", "C7 -2.17 -2.58 1.76", "Ti8 -1.79 1.12 -2.44", "N9 0.21 0.40 -2.24", "C 4.57 -0.20 0.75", "C 3.16 -0.77 0.63", "N 2.20 0.08 -0.10", "C 2.30 1.45 0.40", "H 4.99 0.05 -0.22", "H 4.60 0.68 1.39", "H 5.22 -0.96 1.20", "H 2.80 -0.98 1.64", "H 3.22 -1.73 0.10", "H 1.42 2.05 0.08", "H 2.32 1.49 1.49", "H 3.16 2.00 -0.01", "C 0.29 1.89 3.87", "C 0.62 -0.91 2.90", "H 1.02 2.42 3.25", "H 0.85 1.27 4.57", "H -0.27 2.62 4.45", "H -1.36 0.53 3.68", "H -1.27 1.75 2.42", "H 1.47 -0.54 3.48", "H 1.00 -1.72 2.28", "H -0.09 -1.36 3.62", "C -0.67 3.63 0.56", "C -1.90 2.78 0.36", "H -0.03 3.67 -0.33", "H -0.06 3.26 1.39", "H -0.96 4.66 0.79", "H -2.46 2.78 1.30", "H -2.59 3.30 -0.34", "H -2.84 -0.39 0.11", "H -3.80 1.07 0.06", "H -2.90 0.65 1.54", "N -0.57 -2.06 -0.15", "C 0.46 -3.03 0.23", "H -3.17 -2.98 1.94", "H -2.12 -1.56 2.14", "H -1.47 -3.19 2.34", "H -2.67 -2.11 -0.27", "H -1.89 -3.68 -0.07", "H 0.29 -3.98 -0.32", "H 0.40 -3.31 1.29", "H 1.46 -2.67 0.01", "N -3.79 1.76 -2.44", "N -1.11 3.10 -2.50", "N -1.77 1.07 -4.56", "Ti 2.26 -0.23 -2.40", "N -2.47 -0.94 -2.44", "Ti 0.22 0.38 -4.43", "Ti 0.91 2.46 -2.59", "Ti -0.47 -1.69 -2.48", "Ti -3.12 3.77 -2.60", "Ti 0.91 -4.30 -2.60", "N 2.91 1.77 -2.48", "N 1.58 -2.28 -2.45", "Ti -3.14 -2.95 -2.60", "N 4.25 -0.93 -2.45", "N -1.12 -3.64 -2.50", "Ti 4.92 1.09 -2.60", "Ti -0.45 5.10 -2.61", "N 1.57 4.42 -2.43", "N 6.91 0.41 -2.43", "Ti 3.57 -2.93 -2.59", "Ti -3.76 1.74 -4.58", "Ti -1.11 3.06 -4.60", "Ti -2.42 -0.91 -4.57", "Ti -4.46 -0.26 -2.59"]}, "run_times": ["the ground state of a slab in VASP, in PBEsol and then RPBE and then r²SCAN (209 atoms): 5,648 s on 32 vCPUs (Intel Xeon).", "a core hole of a slab in VASP, in PBEsol and then RPBE and then r²SCAN, 9 runs (209 atoms): 5,183 to 12,140 s each on 32 vCPUs (AMD EPYC, Intel Xeon)."]}